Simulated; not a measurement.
{"formula": "Sr6Pd5O15", "space_group": "C2", "property": "point defect", "of": {"defect": "Pd vacancy", "site_is_one_of": [["Pd", "2a", 0, 0.5992, 0], ["Pd", "4c", 0.0963, 0.1616, 0.403], ["Pd", "4c", 0.2065, 0.6687, 0.7898]]}, "method": {"name": "r²SCAN supercell at one k-point, searched from several starting structures in PBEsol, corrected for its size, and set against HSE06's band edges", "program": "VASP 6.6.1, with our DFT code for the band edges and the permittivity, and pydefect 0.10.1 for the correction"}, "notes": ["Charges from +2 to −2 were calculated, in a supercell of 52 atoms whose images lie 9.5 Å apart. There, at one mean-value k-point, away from Γ, VASP relaxed 13 defect structures with PBEsol, and then, with r²SCAN, the best at each charge that the defect held. A relaxation stops, often at its first step in the second functional, once it is predicted to gain under 4 meV more in the first or 8 meV in the second, and that gain is counted. One that runs out of steps may have up to 50 meV left. The size correction (after Kumagai and Oba) uses a static permittivity of 15 to 20 by axis.", "Only the nearest neighbours are listed, so longer bonds may be left out.", "The remaining notes are on the crystal's structure and ground state.", "In our tests on compounds of Rh, Ir, Pd, Pt or Au with oxygen or a halogen, the gap in r²SCAN was typically 30 to 50% narrower than HSE06's, which may itself be too wide."], "caution": "Some of these results are doubtful; see the notes after them.", "structure": {"cell": {"a": 10.645, "b": 9.627, "c": 7.097, "beta": 98.26}, "sites": [["Sr", "2a", 0, 0, 0], ["Sr", "2b", 0, 0.8209, 0.5], ["Sr", "4c", 0.1719, 0.3314, 0.8392], ["Sr", "4c", 0.1874, 0.4801, 0.3458], ["Pd", "2a", 0, 0.5992, 0], ["Pd", "4c", 0.0963, 0.1616, 0.403], ["Pd", "4c", 0.2065, 0.6687, 0.7898], ["O", "2b", 0, 0.3206, 0.5], ["O", "4c", 0.0328, 0.5903, 0.7254], ["O", "4c", 0.0791, 0.0869, 0.6609], ["O", "4c", 0.1119, 0.2435, 0.1483], ["O", "4c", 0.1395, 0.8477, 0.8505], ["O", "4c", 0.1875, 0.9988, 0.3027], ["O", "4c", 0.1918, 0.5991, 0.0462], ["O", "4c", 0.2275, 0.7345, 0.5205]], "relaxed_in": "r²SCAN", "starting_structure": "a guess, made by putting other elements into another crystal's structure, and relaxing or resizing it with learned potentials"}, "values": {"stable_charges": null, "transition_levels": null, "formation_energy_with_fermi_level_at_valence_band_top_eV": null, "formation_energy_with_fermi_level_in_mid_gap_eV": null}, "ground_state": {"method": "r²SCAN", "program": "our DFT code", "energy_above_hull_meV_per_atom": 10, "magnetic_order": "none"}, "notes_on_the_results": {"notes": ["The band edges are HSE06's, by our DFT code, 2.5 eV apart. Aligned by the mean electrostatic potential, HSE06's valence-band top lies 0.95 eV below r²SCAN's, and its conduction-band bottom 0.39 eV above r²SCAN's, whose gap is 1.21 eV with the supercell's settings. Unless it is said below, a deep level stays put while those edges move, so its depth changes by that edge's shift.", "The defect's levels aren't settled, since at a charge of +2 the whole cell rearranged. Started from the same rearrangement, the perfect supercell gains nothing that matters in PBEsol, so the rearrangement is the defect's own, and reaches too far for this cell.", "The study goes on without counting those runs of the defect, so none of the numbers below is settled. That leaves no calculated state at a charge of +2, though one there may be stable. It may lie far lower, so any formation energy below may be far too high, and any charge beyond those that were calculated is a guess. As the Fermi level rises through the gap, the defect's charge goes from 0 to −1. (0/−1) isn't settled: at a charge of 0, a further hole may well be held like the one before it, but this method can't show by how much. It isn't known whether the defect can turn positive.", "At a charge of −1, with one unpaired electron and 74% of the atoms' spin on one Pd and one O, one O atom nearby moves 1.3 Å, and then has 1 O at 1.50 Å, while 2 other O atoms move 0.6 to 0.7 Å.", "Formation energy, not settled: 1.78 eV with the Fermi level in mid-gap (2.92 eV or less at the valence-band top and 0.51 eV at the conduction-band bottom), with a chemical potential, counted from the element at 0 K, of −1.02 eV for Pd, in equilibrium with solid Sr₂Pd₃O₈ from Alexandria, solid Sr₇Pd₄O₁₅ (structure by analogy) and solid Sr₃Pd₂O₆ (structure by analogy). By these energies the crystal can't form from O₂ at 1000 K and 1 bar (−1.10 eV for O), so, of the growths that its competing phases allow, the one that needs the least of that gas is taken, whether or not it is the best. These energies put the crystal 10 meV per atom above its competing phases of other formulas, which is within the functional's error, so it is taken as level with them, which narrows the chemical potentials' range or fixes them.", "At a charge of +2 at least one starting structure didn't settle, or rearranged the whole cell, and is left out. It didn't settle on every site, so a lower one may have been missed."], "on_the_method": {"known_error": "This sort of defect wasn't checked systematically, but donors' levels deeper than 0.1 eV were 0.4 eV from measured ones on average, and anion vacancies' 0.6 eV; formation energies were 0.5 eV off for Schottky and Frenkel pairs, nearly all in halides, and a like calculation of neutral oxygen vacancies was 0.8 eV off."}}, "run_times": {"this_property": ["Our DFT code, r²SCAN single point (26 atoms, 30 k-points): 36 s on 4 vCPUs (Intel Xeon).", "Our DFT code, HSE06 single point with band energies (26 atoms, 50 k-points, bands at 1 k-point): 5.1 min on 16 vCPUs (Intel Xeon).", "Our DFT code, r²SCAN single point with band energies (26 atoms, 54 k-points, bands at 4 k-points): 18 s on 16 vCPUs (Intel Xeon).", "Our DFT code, r²SCAN DFPT Γ-point phonons, permittivity and Born charges with their ground state (26 atoms, 75 k-points, further k-points of its own for the field's response): 4.2 min on 16 vCPUs (Intel Xeon).", "pydefect, finite-size charge corrections, 10 runs: 2 to 4 s each on 4 vCPUs, summing to 27 s.", "Its runs, timed or not, include those on the perfect crystal, and any on an element, but not those behind its hull of competing phases."]}}